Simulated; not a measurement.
{"formula": "PaO2Cl", "space_group": "Cmcm", "property": "electric field gradients and quadrupole couplings", "method": {"name": "r²SCAN+rVV10", "program": "dft", "known_error": "In our tests on 74 crystals, 83 quadrupole couplings of various elements lay typically 10% from the measured ones, and within 25% four times in five, though small ones can be far off."}, "notes": ["The gradients are for atoms at rest. Vzz is the tensor's principal value of largest size. A coupling is the size of eQVzz/h, for the isotope's tabulated quadrupole moment Q (Stone, IAEA, INDC(NDS)-0833, 2021). A site's number counts its element's sites in the structure's order. The gradients are calculated with harder PAW data than usual, which can change the gradients at elements other than Pa by about a tenth.", "Spin–orbit coupling is left out, which can move the gradients at and beside Pa. In our tests it moved some heavy elements' by next to nothing, and Bi's in Bi₂Se₃ by over half.", "The remaining notes are on the crystal's structure and ground state.", "Few compounds of Pa have been made, so a missing competing phase is likelier than usual.", "Where empty 5f levels set the gap, that in r²SCAN+rVV10 can be far narrower than a hybrid functional's, and we haven't tested it against measurement.", "With spin–orbit coupling a gap in r²SCAN+rVV10 is usually too narrow, so it needn't be nearer the real one than the gap without."], "structure": {"cell": {"a": 4.166, "b": 18.718, "c": 4.006}, "sites": [["Pa", "4c", 0, 0.0855, 0.25], ["O", "4c", 0, 0.5863, 0.25], ["O", "4c", 0, 0.962, 0.25], ["Cl", "4c", 0, 0.8076, 0.25]], "relaxed_in": "r²SCAN+rVV10", "starting_structure": "a guess, made by putting other elements into another crystal's structure, and relaxing or resizing it with learned potentials"}, "values": {"sites": {"Pa": {"Vzz_1e21_V_per_m2": 36.8, "asymmetry": 0.03, "Vzz_axis": "along b (towards a neighbouring O)"}, "O1": {"Vzz_1e21_V_per_m2": 1.39, "asymmetry": 0.72, "isotope": "17O", "quadrupole_coupling_size_MHz": 0.861, "highest_NQR_line_MHz": 0.239}, "O2": {"Vzz_1e21_V_per_m2": -0.31, "asymmetry": 0.74, "isotope": "17O", "quadrupole_coupling_size_MHz": 0.195, "highest_NQR_line_MHz": 0.054}, "Cl": {"Vzz_1e21_V_per_m2": -4.73, "asymmetry": 0.53, "isotope": "35Cl", "quadrupole_coupling_size_MHz": 9.35, "highest_NQR_line_MHz": 4.89}}}, "ground_state": {"method": "r²SCAN+rVV10", "program": "dft", "energy_above_hull_meV_per_atom": 0, "magnetic_order": "none"}, "run_times": {"this_property": ["r²SCAN+rVV10 single point with electric field gradients (8 atoms, 270 k-points, 800 eV cutoff): 1.8 min on 4 vCPUs (Intel Xeon)."]}}